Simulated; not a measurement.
{"property": "XPS core-level shifts at a defect", "host": "wurtzite ZnO", "formula": "ZnO", "space_group": "P6_3mc", "defect": "Ga on a site of Zn next to Sn on a site of Zn", "symbol": "Ga_Zn–Sn_Zn(+1)", "charge": 1, "series": ["Core-level shifts of Sn in wurtzite ZnO", "Core-level shifts of Ga in wurtzite ZnO", "Core-level shifts of the host's atoms around a guest on a site of Zn next to Sn on a site of Zn in wurtzite ZnO"], "method": "Every value is calculated by DFT, and not measured, in the plane-wave PAW program VASP 6.6.1. The cell has 140 sites, on a lattice from r²SCAN in our DFT code, with one mean-value k-point, a cutoff of 410 eV, a finer grid for the density than usual and the PAW files Ga_d_GW, O, Sn_d and Zn. The start is the lowest state of this charge in an earlier search of many sites, shapes and spins, in r²SCAN and HSE06. Its relaxation is in the meta-GGA r²SCAN, as a closed shell. That state's bonds, charges and core levels are used to choose at most three atoms, within 5.5 Å of the defect. On that structure, r²SCAN, the screened hybrid HSE06 and the GGA PBEsol give each one's binding energy as the difference of two total energies (ΔSCF), without and with a whole core hole. Its electron leaves the cell, the valence electrons relax, and the atoms and the other core electrons are held. The hole has no spin, and there is no spin–orbit coupling. Such an energy holds a constant of the PAW file, so only its shift is given, from a reference in the same supercell. Our own code aligns each cell with the perfect one by its far atoms' core levels, and takes out the potential of a charged defect's images, as Kumagai and Oba's point charges (Phys. Rev. B 89, 195205) in the crystal's calculated static permittivity. Bader charges are from critic2, with the smooth valence density summed in the whole density's basins, so they can differ from all-electron ones. The warm-ups start from neutral atoms' density, which in a charged cell draws a harmless warning from VASP's mixer (BRMIX).", "definitions": "A positive shift is to a higher binding energy. It's that between two peaks of one sample, with one Fermi level, in the limit of few defects. A defect that moves the Fermi level also moves all the peaks together, which isn't counted. A charged defect's own potential is counted, with no screening by free carriers or by a nearby defect of the other sign. The initial-state part is from the Kohn–Sham core level in the ground state, and the screening part is the rest, which is negative where the electrons screen the hole better than at the reference. The final state is the one that an SCF with a closed shell reached, and there are no satellites, widths or intensities. Few atoms lie beside a dilute defect, so a shift doesn't show that its peak could be seen. A small v is a vacancy.", "lab_check": "This method missed its lab check, whose mark was a mean miss of 25%. On 36 shifts of a host's atom with one or two known bonds changed, r²SCAN's mean miss was 0.63 eV, or 56% of the measured shifts' mean size (59% in HSE06 and 52% in PBEsol). Of the 34 that were measured at 0.3 eV or more, it gave 33 the right sign and 1 almost no shift, but it gave the smaller shift of Si–H in silicon the wrong sign. All are lines of O, C, Si, Ge or As, so no metal's line was checked, and none was measured at a lone defect in a bulk crystal. They are of the same bond at a surface, at an interface or in a film, where its strain, screening and charge differ. Our shift was too large in 13 of the 14 where our defect was charged (mostly O–H), and too small in 15 of the 22 where it was neutral. On 6 shifts between two forms of a guest, mostly in heavily doped or implanted samples, r²SCAN's mean miss was 2.55 eV (89%), with every sign right. Most of that miss is from two shifts in SiO₂ between forms of opposite charge, which it made about 2.5 times too large.", "known_error": "In our tests in r²SCAN, a cell about twice as large moved 35 shifts at 16 charged defects by a mean 0.02 eV (1.5% of their mean size) and at most 0.08, and 12 shifts at 6 neutral ones by a mean 0.04 eV (6%) and at most 0.15, at a deep defect in silicon. A cutoff of 600 eV with harder PAW files for the light elements moved 20 shifts by a mean 0.01 eV (0.7%). Like atoms' core levels in the perfect cells differ by up to 0.04 eV, and mostly by under 0.01, so a shift of under 0.1 eV means little. Searching 61 defects again, with three times the random moves, found a lower state at 7 of their 183 stable charges (4%).", "lines": [{"line": "Sn 3d", "atom": "Sn1", "which": "the defect's own Sn", "neighbours_in_r²SCAN": "4 O at 2.12 to 2.47 Å", "Bader_charge_in_r²SCAN_e": 1.53, "against": "the line of Sn_Zn(+2) in the same crystal", "shift_eV": {"r²SCAN": -1.91, "HSE06": -2.16, "PBEsol": -1.64}, "agreement_between_methods": "The three methods agree on the sign. They span 0.52 eV, or 27% of their mean size.", "parts_in_r²SCAN_eV": {"initial_state": -1.44, "screening": -0.47}, "alignment_and_images_included_in_r²SCAN_eV": -0.31, "reference_sites_in_r²SCAN": [{"neighbours": "4 O at 1.97 to 1.99 Å", "Bader_charge_e": 2.32}]}, {"line": "Ga 2p", "atom": "Ga2", "which": "the defect's own Ga", "neighbours_in_r²SCAN": "4 O at 1.84 to 1.87 Å", "Bader_charge_in_r²SCAN_e": 1.85, "against": "the line of Ga_Zn(+1) in the same crystal", "shift_eV": {"r²SCAN": -0.16, "HSE06": -0.22, "PBEsol": -0.1}, "agreement_between_methods": "The three methods don't settle the sign, as at least one is within 0.1 eV of zero. They span 0.12 eV, or 75% of their mean size.", "parts_in_r²SCAN_eV": {"initial_state": -0.07, "screening": -0.09}, "alignment_and_images_included_in_r²SCAN_eV": 0.15, "reference_sites_in_r²SCAN": [{"neighbours": "4 O at 1.87 to 1.88 Å", "Bader_charge_e": 1.86}]}, {"line": "O 1s", "atom": "O3", "which": "the O whose bonds the defect changes most, or one of several such, which is on or near a site of its own, 1.8 Å from the nearest part of the defect", "neighbours_in_r²SCAN": "1 Ga at 1.84 Å and 2 Zn at 2.00 Å", "Bader_charge_in_r²SCAN_e": -1.3, "against": "the line of O in the perfect crystal", "shift_eV": {"r²SCAN": 0.17, "HSE06": 0.13, "PBEsol": 0.27}, "agreement_between_methods": "The three methods agree on the sign. They span 0.14 eV, or 74% of their mean size.", "parts_in_r²SCAN_eV": {"initial_state": 0.48, "screening": -0.31}, "alignment_and_images_included_in_r²SCAN_eV": 0.56, "reference_sites_in_r²SCAN": [{"neighbours": "4 Zn at 1.97 to 1.98 Å", "Bader_charge_e": -1.27}]}], "structure_in_r²SCAN": {"shape": "One Sn lies on a 4-fold site of Zn, with 4 O at 2.12 to 2.47 Å. One Ga lies on a 4-fold site of Zn, with 4 O at 1.84 to 1.87 Å. Those two atoms are 3.35 Å apart.", "largest_force_eV_per_Å": 0.04, "triplet_above_the_closed_shell_at_this_structure_and_k_point_eV": 1.18, "nearest_and_most_shifted_atoms": {"columns": "atom, x, y and z (Å from the defect's middle), Bader charge (e), and initial-state shift (eV; Ga 2p, O 1s, Sn 3d and Zn 2p) from its own site in the perfect crystal, or for one of the defect's own atoms from its reference", "rows": ["Sn1 0.885 -0.518 -1.325 +1.53 -1.44", "Ga2 -0.885 0.518 1.325 +1.85 -0.07", "O3 0.703 -0.398 1.135 -1.30 +0.48", "O4 -0.915 0.538 3.191 -1.29 +0.77", "O5 -2.342 -0.395 0.587 -1.29 +1.05", "O6 -0.830 2.239 0.590 -1.29 +1.05", "O7 2.505 0.532 -2.192 -1.28 +0.65", "O8 0.797 -2.435 -2.218 -1.28 +0.61", "O9 -0.808 0.475 -2.123 -1.28 +0.83", "Zn10 0.802 -0.459 3.718 +1.30 +0.38", "Zn11 -2.509 -0.480 3.838 +1.27 +0.43", "Zn12 -0.834 2.423 3.843 +1.27 +0.44", "Zn13 2.433 -3.303 -1.451 +1.27 +0.50", "Zn14 4.077 -0.461 -1.434 +1.27 +0.49", "Zn15 -4.083 0.486 1.166 +1.27 +0.53", "Zn16 -2.469 3.302 1.176 +1.27 +0.53", "Zn17 -2.434 -0.466 -1.448 +1.27 +0.73", "Zn18 -0.819 2.352 -1.445 +1.27 +0.73"]}, "references": {"Ga_Zn(+1)": "One Ga lies on a 4-fold site of Zn, with 4 O at 1.87 to 1.88 Å.", "Sn_Zn(+2)": "One Sn lies on a 4-fold site of Zn, with 4 O at 1.97 to 1.99 Å."}, "primitive_cell_Å": ["3.2354 0.0000 0.0000", "-1.6177 2.8020 0.0000", "0.0000 0.0000 5.2115"], "supercell_matrix": [[2, 4, -1], [1, -3, -1], [-4, -3, -1]], "nearest_image_Å": 12.4}, "run_times": ["r²SCAN relaxation in VASP, with core levels and a triplet's single point, 3 runs (140 atoms): 757 to 5,113 s each on 16 vCPUs (AMD EPYC, Intel Xeon).", "r²SCAN relaxation of the perfect cell in VASP, with core levels (140 atoms): 606 s on 16 vCPUs (AMD EPYC).", "r²SCAN single point in VASP, and its Bader charges in critic2, 4 runs (140 atoms): 355 to 525 s each on 16 vCPUs (AMD EPYC).", "r²SCAN single points without a core hole and with each, in VASP, from a semilocal warm-up, 4 runs (140 atoms): 531 to 1,062 s each on 16 vCPUs (AMD EPYC, Intel Xeon).", "HSE06 single point without a core hole, in VASP, from a semilocal warm-up, 4 runs (140 atoms): 999 to 2,006 s each on 16 vCPUs (AMD EPYC, Intel Xeon).", "HSE06 single point with a core hole, in VASP, from a semilocal warm-up, 6 runs (140 atoms): 1,401 to 2,662 s each on 16 vCPUs (AMD EPYC, Intel Xeon).", "PBEsol single points without a core hole and with each, in VASP, from a semilocal warm-up, 4 runs (140 atoms): 320 to 707 s each on 16 vCPUs (AMD EPYC, Intel Xeon).", "PBEsol single point without a core hole, in VASP, from a semilocal warm-up (140 atoms): 241 s on 16 vCPUs (AMD EPYC)."]}